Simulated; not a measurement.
{"series": "Hf0.5Zr0.5O2 with n La on cation sites and n P on cation sites, in a cell of 32 formula units, stress-free", "what_changes": "the number n", "about": "These values are gathered from the members' own records, and the series may have further members that aren't given here. A pair of members is compared in the methods that have both. The methods disagree on it if two put it in opposite orders, each by more than any stated margin, and it's otherwise too close to tell if one is within that margin. Signs are counted likewise. A percentage is null where the mean size is within the margin. Agreement between methods doesn't show that they're right.", "quantities": [{"quantity": "the monoclinic (P2₁/c) phase's energy over the polar phase's, in meV per formula unit"}, {"quantity": "the tetragonal (P4₂/nmc) phase's energy over the polar phase's, in meV per formula unit"}, {"quantity": "the polar phase's gap, in eV", "methods_and_checks": ["DFT, from structures that the learned potential PET-MAD proposed. Each semilocal functional has its own relaxations, and any other method is a single point on those of r²SCAN+rVV10. The gap counts a defect's level. The nearest checks against measurements follow. The HSE06 gap, against a film of Hf0.5Zr0.5O2: 6% too high on 1 value (mark 10%). This met our marks."], "agreement": {"margin": 0.03, "all methods": {"on_each_pair's_order": {"agree": 3, "disagree": 0}}, "r²SCAN against r²SCAN+rVV10": {"on_each_pair's_order": {"agree": 3, "disagree": 0}, "mean_difference": 0.00333, "mean_absolute_difference_as_percent_of_the_mean_size": 0.1}, "PBEsol against r²SCAN+rVV10": {"on_each_pair's_order": {"agree": 3, "disagree": 0}, "mean_difference": -0.53, "mean_absolute_difference_as_percent_of_the_mean_size": 12.2}, "LDA against r²SCAN+rVV10": {"on_each_pair's_order": {"agree": 3, "disagree": 0}, "mean_difference": -0.533, "mean_absolute_difference_as_percent_of_the_mean_size": 12.3}, "HSE06 against r²SCAN+rVV10": {"on_each_pair's_order": {"agree": 3, "disagree": 0}, "mean_difference": 1.13, "mean_absolute_difference_as_percent_of_the_mean_size": 26.1}}}, {"quantity": "the barrier to uniform reversal by the tetragonal structure, in meV per formula unit"}, {"quantity": "the barrier to uniform reversal across the cation planes, in meV per formula unit"}, {"quantity": "the barrier on the lowest free path found, in meV per formula unit"}, {"quantity": "the polarisation that reverses by the tetragonal structure, in μC/cm²", "methods_and_checks": ["DFT, from structures that the learned potential PET-MAD proposed. Each semilocal functional has its own relaxations, and any other method is a single point on those of r²SCAN+rVV10. The nearest checks against measurements follow, for r²SCAN+rVV10. The polarisation by the tetragonal route, against spontaneous ones inferred from Y-doped HfO2 films: 12% off on 3 values (mark 20%). This met our marks. That polarisation, against √3 times the remanent one of (111) HfO2 films with Ce, Y or Zr: 2.1 times as large on 5 values (mark 20%); the changes are 46% off; 2 of 2 go the right way. This missed our marks. A remanent value counts only the part of a film that is polar and switches."]}, {"quantity": "the polarisation that reverses across the cation planes, in μC/cm²", "methods_and_checks": ["DFT, from structures that the learned potential PET-MAD proposed. Each semilocal functional has its own relaxations, and any other method is a single point on those of r²SCAN+rVV10. The nearest checks against measurements follow, for r²SCAN+rVV10. The polarisation by the tetragonal route, against spontaneous ones inferred from Y-doped HfO2 films: 12% off on 3 values (mark 20%). This met our marks. That polarisation, against √3 times the remanent one of (111) HfO2 films with Ce, Y or Zr: 2.1 times as large on 5 values (mark 20%); the changes are 46% off; 2 of 2 go the right way. This missed our marks. A remanent value counts only the part of a film that is polar and switches."], "agreement": {"margin": 0.3, "all methods": {"on_each_pair's_order": {"agree": 1, "disagree": 0}}, "r²SCAN against r²SCAN+rVV10": {"on_each_pair's_order": {"agree": 1, "disagree": 0}, "mean_difference": 1.4, "mean_absolute_difference_as_percent_of_the_mean_size": 2.0}, "PBEsol against r²SCAN+rVV10": {"on_each_pair's_order": {"agree": 1, "disagree": 0}, "mean_difference": -0.25, "mean_absolute_difference_as_percent_of_the_mean_size": 0.4}, "LDA against r²SCAN+rVV10": {"on_each_pair's_order": {"agree": 1, "disagree": 0}, "mean_difference": -0.5, "mean_absolute_difference_as_percent_of_the_mean_size": 0.7}}}]}